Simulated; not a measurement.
{"formula": "C12H6KN4O2S", "space_group": "P2_1/m", "property": "infrared spectrum", "method": {"name": "r²SCAN+rVV10, from the harmonic vibrations at Γ and the Born charges, with those charges from Berry phases, and with the electronic permittivity in HSE06", "program": "dft", "known_error": "In our tests of r²SCAN on 200 measured infrared and Raman lines of 41 crystals, half of the frequencies were within 1.6% and nine in ten within 7%, soft ones worst, but no intensity was compared with a measurement; none of those tests was on a magnet."}, "notes": ["In our tests HSE06's electronic permittivity was 5% below the measured one in MnO, and 7 to 25% below PBEsol+U's in four oxides.", "By symmetry, the optical modes are 51Ag + 27Bg, seen in Raman spectra alone; and 26Au + 49Bu, seen in infrared spectra alone.", "Only a few kinds of bond are examined in naming a mode's motion, so it may also stretch others.", "The lines are at their harmonic, transverse frequencies, and a negative one is imaginary. Stability away from Γ wasn't calculated. Intensities are areas, averaged over directions and for a mole of the formula as it's written. A relative one has the largest as 100, and is null where symmetry forbids the line. Brackets give the direction of the field that is absorbed. Only the main shares of the kinetic energy are given.", "Harmonic stretches of bonds to H lie several per cent above the real ones.", "The remaining notes are on the crystal's structure and ground state.", "r²SCAN+rVV10 can choose the wrong magnetic order, or give one to a crystal that really has none."], "caution": "Some of these results are doubtful; see the notes after them.", "structure": {"cell": {"a": 9.536, "b": 6.463, "c": 9.754, "beta": 108.87}, "sites": [["K", "2e", 0.1414, 0.25, 0.1311], ["C", "2e", 0.2419, 0.25, 0.53], ["C", "2e", 0.3177, 0.25, 0.6791], ["C", "2e", 0.458, 0.25, 0.4734], ["C", "2e", 0.4701, 0.25, 0.7252], ["C", "2e", 0.5114, 0.25, 0.1214], ["C", "2e", 0.5313, 0.25, 0.3625], ["C", "2e", 0.5439, 0.25, 0.6221], ["C", "2e", 0.6648, 0.25, 0.1506], ["C", "2e", 0.688, 0.25, 0.4029], ["C", "2e", 0.7018, 0.25, 0.6625], ["C", "2e", 0.7538, 0.25, 0.2936], ["C", "2e", 0.7738, 0.25, 0.5532], ["O", "4f", 0.0421, 0.0634, 0.8456], ["N", "2e", 0.309, 0.25, 0.4298], ["N", "2e", 0.4461, 0.25, 0.2229], ["N", "2e", 0.7954, 0.25, 0.7985], ["N", "2e", 0.9214, 0.25, 0.6052], ["H", "2e", 0.1217, 0.25, 0.492], ["H", "2e", 0.2558, 0.25, 0.7546], ["H", "2e", 0.4367, 0.25, 0.0101], ["H", "2e", 0.5358, 0.25, 0.8387], ["H", "2e", 0.7127, 0.25, 0.0638], ["H", "2e", 0.8734, 0.25, 0.3229], ["S", "2e", 0.9616, 0.25, 0.7813]], "relaxed_in": "r²SCAN+rVV10", "starting_structure": "a measured one from the Crystallography Open Database"}, "values": {"infrared_active_lines": 75, "strongest_line_cm-1": 1124, "its_intensity_km_per_mol": 1380, "total_intensity_km_per_mol": 4451, "highest_polar_longitudinal_frequency_cm-1": 3204, "lines": [{"frequency_cm-1": -14, "symmetry": "Bg", "relative_intensity": null, "raman_active": true, "kinetic_energy": "C 75%", "motion": "turns C₁₂H₆O₂N₄S groups"}, {"frequency_cm-1": 37, "symmetry": "Au (∥ b)", "relative_intensity": 0, "raman_active": false, "kinetic_energy": "K 34%, C 27%, O 23%"}, {"frequency_cm-1": 40, "symmetry": "Ag", "relative_intensity": null, "raman_active": true, "kinetic_energy": "C 48%, N 18%", "motion": "shifts C₁₂H₆O₂N₄S groups"}, {"frequency_cm-1": 41, "symmetry": "Bg", "relative_intensity": null, "raman_active": true, "kinetic_energy": "N 25%, S 20%, O 18%", "motion": "turns C₁₂H₆O₂N₄S groups"}, {"frequency_cm-1": 62, "symmetry": "Ag", "relative_intensity": null, "raman_active": true, "kinetic_energy": "C 64%, N 21%", "motion": "shifts C₁₂H₆O₂N₄S groups"}, {"frequency_cm-1": 72, "symmetry": "Ag", "relative_intensity": null, "raman_active": true, "kinetic_energy": "C 27%, O 22%, S 18%", "motion": "turns C₁₂H₆O₂N₄S groups"}, {"frequency_cm-1": 83, "symmetry": "Au (∥ b)", "relative_intensity": 0, "raman_active": false, "kinetic_energy": "C 55%, N 20%"}, {"frequency_cm-1": 85, "symmetry": "Bg", "relative_intensity": null, "raman_active": true, "kinetic_energy": "K 34%, C 23%, O 21%", "motion": "bends C₁₂H₆O₂N₄S groups"}, {"frequency_cm-1": 88, "symmetry": "Bu (⊥ b)", "relative_intensity": 0, "raman_active": false, "kinetic_energy": "C 46%, O 19%, N 18%", "motion": "turns C₁₂H₆O₂N₄S groups"}, {"frequency_cm-1": 96, "symmetry": "Au (∥ b)", "relative_intensity": 0, "raman_active": false, "kinetic_energy": "N 33%, O 30%, C 29%", "motion": "bends C₁₂H₆O₂N₄S groups"}, {"frequency_cm-1": 104, "symmetry": "Bg", "relative_intensity": null, "raman_active": true, "kinetic_energy": "N 33%, O 27%, C 24%", "motion": "bends C₁₂H₆O₂N₄S groups"}, {"frequency_cm-1": 113, "symmetry": "Au (∥ b)", "relative_intensity": 0, "raman_active": false, "kinetic_energy": "C 38%, N 34%"}, {"frequency_cm-1": 125, "symmetry": "Bu (⊥ b)", "relative_intensity": 2, "raman_active": false, "kinetic_energy": "K 83%"}, {"frequency_cm-1": 129, "symmetry": "Ag", "relative_intensity": null, "raman_active": true, "kinetic_energy": "K 75%"}, {"frequency_cm-1": 132, "symmetry": "Bg", "relative_intensity": null, "raman_active": true, "kinetic_energy": "N 39%, C 31%, O 18%", "motion": "bends C₁₂H₆O₂N₄S groups"}, {"frequency_cm-1": 134, "symmetry": "Au (∥ b)", "relative_intensity": 1, "raman_active": false, "kinetic_energy": "C 44%, N 26%, O 19%", "motion": "bends C₁₂H₆O₂N₄S groups"}, {"frequency_cm-1": 148, "symmetry": "Bg", "relative_intensity": null, "raman_active": true, "kinetic_energy": "C 60%, O 19%"}, {"frequency_cm-1": 156, "symmetry": "Bg", "relative_intensity": null, "raman_active": true, "kinetic_energy": "C 41%, N 17%, K 15%", "motion": "bends C₁₂H₆O₂N₄S groups"}, {"frequency_cm-1": 156, "symmetry": "Au (∥ b)", "relative_intensity": 2, "raman_active": false, "kinetic_energy": "C 34%, O 21%, K 19%", "motion": "bends C₁₂H₆O₂N₄S groups"}, {"frequency_cm-1": 165, "symmetry": "Bu (⊥ b)", "relative_intensity": 5, "raman_active": false, "kinetic_energy": "K 86%"}, {"frequency_cm-1": 167, "symmetry": "Ag", "relative_intensity": null, "raman_active": true, "kinetic_energy": "K 84%"}, {"frequency_cm-1": 175, "symmetry": "Au (∥ b)", "relative_intensity": 1, "raman_active": false, "kinetic_energy": "O 35%, C 24%, K 17%", "motion": "bends C₁₂H₆O₂N₄S groups"}, {"frequency_cm-1": 175, "symmetry": "Bg", "relative_intensity": null, "raman_active": true, "kinetic_energy": "C 29%, N 26%, O 23%", "motion": "bends C₁₂H₆O₂N₄S groups"}, {"frequency_cm-1": 195, "symmetry": "Au (∥ b)", "relative_intensity": 0, "raman_active": false, "kinetic_energy": "C 73%", "motion": "bends C₁₂H₆O₂N₄S groups"}, {"frequency_cm-1": 199, "symmetry": "Bg", "relative_intensity": null, "raman_active": true, "kinetic_energy": "C 68%", "motion": "bends C₁₂H₆O₂N₄S groups"}, {"frequency_cm-1": 205, "symmetry": "Ag", "relative_intensity": null, "raman_active": true, "kinetic_energy": "C 47%, O 30%", "motion": "bends C₁₂H₆O₂N₄S groups"}, {"frequency_cm-1": 205, "symmetry": "Bu (⊥ b)", "relative_intensity": 1, "raman_active": false, "kinetic_energy": "C 48%, O 28%", "motion": "bends C₁₂H₆O₂N₄S groups"}, {"frequency_cm-1": 230, "symmetry": "Bu (⊥ b)", "relative_intensity": 0, "raman_active": false, "kinetic_energy": "C 59%, N 16%", "motion": "bends C₁₂H₆O₂N₄S groups"}, {"frequency_cm-1": 231, "symmetry": "Ag", "relative_intensity": null, "raman_active": true, "kinetic_energy": "C 59%, N 16%", "motion": "bends C₁₂H₆O₂N₄S groups"}, {"frequency_cm-1": 287, "symmetry": "Au (∥ b)", "relative_intensity": 0, "raman_active": false, "kinetic_energy": "C 55%, N 19%, O 17%", "motion": "bends C₁₂H₆O₂N₄S groups"}, {"frequency_cm-1": 294, "symmetry": "Bg", "relative_intensity": null, "raman_active": true, "kinetic_energy": "C 56%, O 18%, N 16%", "motion": "bends C₁₂H₆O₂N₄S groups"}, {"frequency_cm-1": 338, "symmetry": "Ag", "relative_intensity": null, "raman_active": true, "kinetic_energy": "O 36%, C 32%, N 18%", "motion": "bends C₁₂H₆O₂N₄S groups"}, {"frequency_cm-1": 339, "symmetry": "Bu (⊥ b)", "relative_intensity": 1, "raman_active": false, "kinetic_energy": "O 36%, C 32%, N 18%", "motion": "bends C₁₂H₆O₂N₄S groups"}, {"frequency_cm-1": 353, "symmetry": "Au (∥ b)", "relative_intensity": 0, "raman_active": false, "kinetic_energy": "N 36%, C 35%, O 22%", "motion": "bends C₁₂H₆O₂N₄S groups"}, {"frequency_cm-1": 357, "symmetry": "Bg", "relative_intensity": null, "raman_active": true, "kinetic_energy": "C 60%, N 19%", "motion": "bends C₁₂H₆O₂N₄S groups"}, {"frequency_cm-1": 360, "symmetry": "Au (∥ b)", "relative_intensity": 0, "raman_active": false, "kinetic_energy": "C 52%, N 26%", "motion": "bends C₁₂H₆O₂N₄S groups"}, {"frequency_cm-1": 362, "symmetry": "Bg", "relative_intensity": null, "raman_active": true, "kinetic_energy": "N 40%, O 28%, C 27%", "motion": "bends C₁₂H₆O₂N₄S groups"}, {"frequency_cm-1": 408, "symmetry": "Bu (⊥ b)", "relative_intensity": 0, "raman_active": false, "kinetic_energy": "C 36%, N 35%", "motion": "bends C₁₂H₆O₂N₄S groups"}, {"frequency_cm-1": 409, "symmetry": "Ag", "relative_intensity": null, "raman_active": true, "kinetic_energy": "C 37%, N 35%", "motion": "bends C₁₂H₆O₂N₄S groups"}, {"frequency_cm-1": 415, "symmetry": "Ag", "relative_intensity": null, "raman_active": true, "kinetic_energy": "C 83%", "motion": "bends C₁₂H₆O₂N₄S groups"}, {"frequency_cm-1": 415, "symmetry": "Bu (⊥ b)", "relative_intensity": 1, "raman_active": false, "kinetic_energy": "C 83%", "motion": "bends C₁₂H₆O₂N₄S groups"}, {"frequency_cm-1": 431, "symmetry": "Au (∥ b)", "relative_intensity": 0, "raman_active": false, "kinetic_energy": "C 69%, H 21%", "motion": "bends C₁₂H₆O₂N₄S groups"}, {"frequency_cm-1": 433, "symmetry": "Bg", "relative_intensity": null, "raman_active": true, "kinetic_energy": "C 70%, H 20%", "motion": "bends C₁₂H₆O₂N₄S groups"}, {"frequency_cm-1": 464, "symmetry": "Au (∥ b)", "relative_intensity": 0, "raman_active": false, "kinetic_energy": "C 60%, N 27%", "motion": "bends C₁₂H₆O₂N₄S groups"}, {"frequency_cm-1": 469, "symmetry": "Bg", "relative_intensity": null, "raman_active": true, "kinetic_energy": "C 60%, N 26%", "motion": "bends C₁₂H₆O₂N₄S groups"}, {"frequency_cm-1": 490, "symmetry": "Bu (⊥ b)", "relative_intensity": 1, "raman_active": false, "kinetic_energy": "C 35%, N 26%, O 23%", "motion": "bends C₁₂H₆O₂N₄S groups"}, {"frequency_cm-1": 492, "symmetry": "Ag", "relative_intensity": null, "raman_active": true, "kinetic_energy": "C 34%, N 26%, O 24%", "motion": "bends C₁₂H₆O₂N₄S groups"}, {"frequency_cm-1": 516, "symmetry": "Ag", "relative_intensity": null, "raman_active": true, "kinetic_energy": "O 45%, C 26%, N 20%", "motion": "bends C₁₂H₆O₂N₄S groups"}, {"frequency_cm-1": 517, "symmetry": "Bu (⊥ b)", "relative_intensity": 7, "raman_active": false, "kinetic_energy": "O 45%, C 26%, N 20%", "motion": "bends C₁₂H₆O₂N₄S groups"}, {"frequency_cm-1": 523, "symmetry": "Au (∥ b)", "relative_intensity": 3, "raman_active": false, "kinetic_energy": "N 45%, O 30%, S 19%", "motion": "bends C₁₂H₆O₂N₄S groups"}, {"frequency_cm-1": 525, "symmetry": "Bg", "relative_intensity": null, "raman_active": true, "kinetic_energy": "N 45%, O 30%, S 18%", "motion": "bends C₁₂H₆O₂N₄S groups"}, {"frequency_cm-1": 557, "symmetry": "Bg", "relative_intensity": null, "raman_active": true, "kinetic_energy": "C 71%, N 17%", "motion": "bends C₁₂H₆O₂N₄S groups"}, {"frequency_cm-1": 559, "symmetry": "Au (∥ b)", "relative_intensity": 0, "raman_active": false, "kinetic_energy": "C 69%, N 17%", "motion": "bends C₁₂H₆O₂N₄S groups"}, {"frequency_cm-1": 565, "symmetry": "Bg", "relative_intensity": null, "raman_active": true, "kinetic_energy": "C 61%, H 29%", "motion": "bends C₁₂H₆O₂N₄S groups"}, {"frequency_cm-1": 569, "symmetry": "Au (∥ b)", "relative_intensity": 0, "raman_active": false, "kinetic_energy": "C 62%, H 28%", "motion": "bends C₁₂H₆O₂N₄S groups"}, {"frequency_cm-1": 619, "symmetry": "Ag", "relative_intensity": null, "raman_active": true, "kinetic_energy": "C 43%, N 28%, S 22%", "motion": "bends C₁₂H₆O₂N₄S groups"}, {"frequency_cm-1": 620, "symmetry": "Bu (⊥ b)", "relative_intensity": 2, "raman_active": false, "kinetic_energy": "C 43%, N 28%, S 22%", "motion": "bends C₁₂H₆O₂N₄S groups"}, {"frequency_cm-1": 636, "symmetry": "Ag", "relative_intensity": null, "raman_active": true, "kinetic_energy": "C 70%, N 20%", "motion": "bends C₁₂H₆O₂N₄S groups"}, {"frequency_cm-1": 637, "symmetry": "Bu (⊥ b)", "relative_intensity": 3, "raman_active": false, "kinetic_energy": "C 70%, N 21%", "motion": "bends C₁₂H₆O₂N₄S groups"}, {"frequency_cm-1": 666, "symmetry": "Ag", "relative_intensity": null, "raman_active": true, "kinetic_energy": "C 43%, N 25%", "motion": "bends C₁₂H₆O₂N₄S groups"}, {"frequency_cm-1": 667, "symmetry": "Bu (⊥ b)", "relative_intensity": 8, "raman_active": false, "kinetic_energy": "C 42%, N 26%", "motion": "bends C₁₂H₆O₂N₄S groups"}, {"frequency_cm-1": 681, "symmetry": "Ag", "relative_intensity": null, "raman_active": true, "kinetic_energy": "C 66%, N 27%", "motion": "bends C₁₂H₆O₂N₄S groups"}, {"frequency_cm-1": 681, "symmetry": "Bu (⊥ b)", "relative_intensity": 0, "raman_active": false, "kinetic_energy": "C 66%, N 27%", "motion": "bends C₁₂H₆O₂N₄S groups"}, {"frequency_cm-1": 724, "symmetry": "Au (∥ b)", "relative_intensity": 0, "raman_active": false, "kinetic_energy": "C 80%", "motion": "bends C₁₂H₆O₂N₄S groups"}, {"frequency_cm-1": 725, "symmetry": "Bg", "relative_intensity": null, "raman_active": true, "kinetic_energy": "C 79%", "motion": "bends C₁₂H₆O₂N₄S groups"}, {"frequency_cm-1": 731, "symmetry": "Bu (⊥ b)", "relative_intensity": 2, "raman_active": false, "kinetic_energy": "N 43%, C 33%"}, {"frequency_cm-1": 732, "symmetry": "Ag", "relative_intensity": null, "raman_active": true, "kinetic_energy": "N 44%, C 32%"}, {"frequency_cm-1": 746, "symmetry": "Au (∥ b)", "relative_intensity": 7, "raman_active": false, "kinetic_energy": "C 54%, H 33%", "motion": "bends C₁₂H₆O₂N₄S groups"}, {"frequency_cm-1": 752, "symmetry": "Bg", "relative_intensity": null, "raman_active": true, "kinetic_energy": "C 58%, H 28%", "motion": "bends C₁₂H₆O₂N₄S groups"}, {"frequency_cm-1": 775, "symmetry": "Bu (⊥ b)", "relative_intensity": 5, "raman_active": false, "kinetic_energy": "N 70%, C 20%", "motion": "stretches N–S"}, {"frequency_cm-1": 776, "symmetry": "Ag", "relative_intensity": null, "raman_active": true, "kinetic_energy": "N 69%, C 20%", "motion": "stretches N–S"}, {"frequency_cm-1": 786, "symmetry": "Bu (⊥ b)", "relative_intensity": 2, "raman_active": false, "kinetic_energy": "N 67%, C 21%", "motion": "stretches N–S"}, {"frequency_cm-1": 788, "symmetry": "Ag", "relative_intensity": null, "raman_active": true, "kinetic_energy": "N 66%, C 21%", "motion": "stretches N–S"}, {"frequency_cm-1": 802, "symmetry": "Bg", "relative_intensity": null, "raman_active": true, "kinetic_energy": "H 59%, C 40%", "motion": "bends C₁₂H₆O₂N₄S groups"}, {"frequency_cm-1": 803, "symmetry": "Au (∥ b)", "relative_intensity": 0, "raman_active": false, "kinetic_energy": "H 60%, C 38%", "motion": "bends C₁₂H₆O₂N₄S groups"}, {"frequency_cm-1": 819, "symmetry": "Au (∥ b)", "relative_intensity": 4, "raman_active": false, "kinetic_energy": "H 52%, C 44%", "motion": "bends C₁₂H₆O₂N₄S groups"}, {"frequency_cm-1": 822, "symmetry": "Bg", "relative_intensity": null, "raman_active": true, "kinetic_energy": "H 57%, C 40%", "motion": "bends C₁₂H₆O₂N₄S groups"}, {"frequency_cm-1": 833, "symmetry": "Au (∥ b)", "relative_intensity": 0, "raman_active": false, "kinetic_energy": "C 86%", "motion": "bends C₁₂H₆O₂N₄S groups"}, {"frequency_cm-1": 834, "symmetry": "Bg", "relative_intensity": null, "raman_active": true, "kinetic_energy": "C 85%", "motion": "bends C₁₂H₆O₂N₄S groups"}, {"frequency_cm-1": 847, "symmetry": "Bu (⊥ b)", "relative_intensity": 3, "raman_active": false, "kinetic_energy": "C 62%, N 28%", "motion": "bends C₁₂H₆O₂N₄S groups"}, {"frequency_cm-1": 848, "symmetry": "Ag", "relative_intensity": null, "raman_active": true, "kinetic_energy": "C 62%, N 28%", "motion": "bends C₁₂H₆O₂N₄S groups"}, {"frequency_cm-1": 944, "symmetry": "Bg", "relative_intensity": null, "raman_active": true, "kinetic_energy": "H 68%, C 32%", "motion": "bends C₁₂H₆O₂N₄S groups"}, {"frequency_cm-1": 945, "symmetry": "Au (∥ b)", "relative_intensity": 0, "raman_active": false, "kinetic_energy": "H 68%, C 31%", "motion": "bends C₁₂H₆O₂N₄S groups"}, {"frequency_cm-1": 960, "symmetry": "Au (∥ b)", "relative_intensity": 0, "raman_active": false, "kinetic_energy": "H 70%, C 29%", "motion": "bends C₁₂H₆O₂N₄S groups"}, {"frequency_cm-1": 962, "symmetry": "Bg", "relative_intensity": null, "raman_active": true, "kinetic_energy": "H 71%, C 29%", "motion": "bends C₁₂H₆O₂N₄S groups"}, {"frequency_cm-1": 987, "symmetry": "Ag", "relative_intensity": null, "raman_active": true, "kinetic_energy": "C 64%, N 33%"}, {"frequency_cm-1": 988, "symmetry": "Bu (⊥ b)", "relative_intensity": 0, "raman_active": false, "kinetic_energy": "C 64%, N 33%"}, {"frequency_cm-1": 992, "symmetry": "Au (∥ b)", "relative_intensity": 0, "raman_active": false, "kinetic_energy": "H 70%, C 30%", "motion": "bends C₁₂H₆O₂N₄S groups"}, {"frequency_cm-1": 993, "symmetry": "Bg", "relative_intensity": null, "raman_active": true, "kinetic_energy": "H 69%, C 30%", "motion": "bends C₁₂H₆O₂N₄S groups"}, {"frequency_cm-1": 998, "symmetry": "Bg", "relative_intensity": null, "raman_active": true, "kinetic_energy": "H 72%, C 28%", "motion": "bends C₁₂H₆O₂N₄S groups"}, {"frequency_cm-1": 1000, "symmetry": "Au (∥ b)", "relative_intensity": 0, "raman_active": false, "kinetic_energy": "H 72%, C 28%", "motion": "bends C₁₂H₆O₂N₄S groups"}, {"frequency_cm-1": 1050, "symmetry": "Ag", "relative_intensity": null, "raman_active": true, "kinetic_energy": "C 87%"}, {"frequency_cm-1": 1053, "symmetry": "Bu (⊥ b)", "relative_intensity": 1, "raman_active": false, "kinetic_energy": "C 85%"}, {"frequency_cm-1": 1061, "symmetry": "Bu (⊥ b)", "relative_intensity": 4, "raman_active": false, "kinetic_energy": "C 60%, H 21%, N 19%", "motion": "stretches C–C"}, {"frequency_cm-1": 1062, "symmetry": "Ag", "relative_intensity": null, "raman_active": true, "kinetic_energy": "C 59%, N 21%, H 20%", "motion": "stretches C–C"}, {"frequency_cm-1": 1102, "symmetry": "Ag", "relative_intensity": null, "raman_active": true, "kinetic_energy": "C 49%, H 40%"}, {"frequency_cm-1": 1102, "symmetry": "Bu (⊥ b)", "relative_intensity": 3, "raman_active": false, "kinetic_energy": "C 49%, H 39%"}, {"frequency_cm-1": 1106, "symmetry": "Ag", "relative_intensity": null, "raman_active": true, "kinetic_energy": "C 48%, H 34%, N 17%"}, {"frequency_cm-1": 1107, "symmetry": "Bu (⊥ b)", "relative_intensity": 7, "raman_active": false, "kinetic_energy": "C 47%, H 35%, N 18%"}, {"frequency_cm-1": 1124, "symmetry": "Bu (⊥ b)", "relative_intensity": 100, "raman_active": false, "kinetic_energy": "O 63%, S 33%", "motion": "stretches S–O symmetrically"}, {"frequency_cm-1": 1129, "symmetry": "Ag", "relative_intensity": null, "raman_active": true, "kinetic_energy": "O 50%, S 27%", "motion": "stretches S–O symmetrically"}, {"frequency_cm-1": 1144, "symmetry": "Bu (⊥ b)", "relative_intensity": 2, "raman_active": false, "kinetic_energy": "H 67%, C 21%", "motion": "bends C₁₂H₆O₂N₄S groups"}, {"frequency_cm-1": 1147, "symmetry": "Ag", "relative_intensity": null, "raman_active": true, "kinetic_energy": "H 57%, C 27%", "motion": "bends C₁₂H₆O₂N₄S groups"}, {"frequency_cm-1": 1148, "symmetry": "Bu (⊥ b)", "relative_intensity": 0, "raman_active": false, "kinetic_energy": "C 51%, H 43%"}, {"frequency_cm-1": 1150, "symmetry": "Ag", "relative_intensity": null, "raman_active": true, "kinetic_energy": "H 42%, C 40%"}, {"frequency_cm-1": 1206, "symmetry": "Ag", "relative_intensity": null, "raman_active": true, "kinetic_energy": "H 59%, C 37%", "motion": "bends C₁₂H₆O₂N₄S groups"}, {"frequency_cm-1": 1208, "symmetry": "Bu (⊥ b)", "relative_intensity": 0, "raman_active": false, "kinetic_energy": "H 59%, C 37%", "motion": "bends C₁₂H₆O₂N₄S groups"}, {"frequency_cm-1": 1223, "symmetry": "Au (∥ b)", "relative_intensity": 35, "raman_active": false, "kinetic_energy": "O 56%, S 43%", "motion": "stretches S–O antisymmetrically"}, {"frequency_cm-1": 1233, "symmetry": "Bg", "relative_intensity": null, "raman_active": true, "kinetic_energy": "O 56%, S 44%", "motion": "stretches S–O antisymmetrically"}, {"frequency_cm-1": 1243, "symmetry": "Bu (⊥ b)", "relative_intensity": 3, "raman_active": false, "kinetic_energy": "C 46%, H 32%, N 21%"}, {"frequency_cm-1": 1243, "symmetry": "Ag", "relative_intensity": null, "raman_active": true, "kinetic_energy": "C 47%, H 32%, N 21%"}, {"frequency_cm-1": 1304, "symmetry": "Bu (⊥ b)", "relative_intensity": 0, "raman_active": false, "kinetic_energy": "C 76%"}, {"frequency_cm-1": 1307, "symmetry": "Ag", "relative_intensity": null, "raman_active": true, "kinetic_energy": "C 79%"}, {"frequency_cm-1": 1328, "symmetry": "Bu (⊥ b)", "relative_intensity": 2, "raman_active": false, "kinetic_energy": "C 46%, H 34%, N 20%"}, {"frequency_cm-1": 1328, "symmetry": "Ag", "relative_intensity": null, "raman_active": true, "kinetic_energy": "C 47%, H 33%, N 20%"}, {"frequency_cm-1": 1342, "symmetry": "Ag", "relative_intensity": null, "raman_active": true, "kinetic_energy": "C 74%, N 17%"}, {"frequency_cm-1": 1344, "symmetry": "Bu (⊥ b)", "relative_intensity": 0, "raman_active": false, "kinetic_energy": "C 75%, N 16%"}, {"frequency_cm-1": 1355, "symmetry": "Bu (⊥ b)", "relative_intensity": 1, "raman_active": false, "kinetic_energy": "C 63%, N 21%, H 15%"}, {"frequency_cm-1": 1357, "symmetry": "Ag", "relative_intensity": null, "raman_active": true, "kinetic_energy": "C 67%, N 22%"}, {"frequency_cm-1": 1362, "symmetry": "Bu (⊥ b)", "relative_intensity": 13, "raman_active": false, "kinetic_energy": "C 64%, H 21%, N 16%"}, {"frequency_cm-1": 1364, "symmetry": "Ag", "relative_intensity": null, "raman_active": true, "kinetic_energy": "C 58%, H 25%, N 17%"}, {"frequency_cm-1": 1409, "symmetry": "Bu (⊥ b)", "relative_intensity": 3, "raman_active": false, "kinetic_energy": "C 48%, H 31%, N 20%"}, {"frequency_cm-1": 1409, "symmetry": "Ag", "relative_intensity": null, "raman_active": true, "kinetic_energy": "C 49%, H 30%, N 21%"}, {"frequency_cm-1": 1423, "symmetry": "Bu (⊥ b)", "relative_intensity": 9, "raman_active": false, "kinetic_energy": "C 50%, H 44%"}, {"frequency_cm-1": 1423, "symmetry": "Ag", "relative_intensity": null, "raman_active": true, "kinetic_energy": "C 50%, H 44%"}, {"frequency_cm-1": 1478, "symmetry": "Bu (⊥ b)", "relative_intensity": 6, "raman_active": false, "kinetic_energy": "C 76%"}, {"frequency_cm-1": 1479, "symmetry": "Ag", "relative_intensity": null, "raman_active": true, "kinetic_energy": "C 76%"}, {"frequency_cm-1": 1492, "symmetry": "Bu (⊥ b)", "relative_intensity": 14, "raman_active": false, "kinetic_energy": "C 65%, H 22%"}, {"frequency_cm-1": 1493, "symmetry": "Ag", "relative_intensity": null, "raman_active": true, "kinetic_energy": "C 65%, H 22%"}, {"frequency_cm-1": 1508, "symmetry": "Bu (⊥ b)", "relative_intensity": 15, "raman_active": false, "kinetic_energy": "C 77%, H 18%", "motion": "stretches C–C"}, {"frequency_cm-1": 1509, "symmetry": "Ag", "relative_intensity": null, "raman_active": true, "kinetic_energy": "C 78%, H 17%"}, {"frequency_cm-1": 1510, "symmetry": "Ag", "relative_intensity": null, "raman_active": true, "kinetic_energy": "C 78%, H 15%"}, {"frequency_cm-1": 1511, "symmetry": "Bu (⊥ b)", "relative_intensity": 14, "raman_active": false, "kinetic_energy": "C 78%, H 15%"}, {"frequency_cm-1": 1567, "symmetry": "Ag", "relative_intensity": null, "raman_active": true, "kinetic_energy": "C 86%", "motion": "stretches C–C"}, {"frequency_cm-1": 1569, "symmetry": "Bu (⊥ b)", "relative_intensity": 5, "raman_active": false, "kinetic_energy": "C 86%", "motion": "stretches C–C"}, {"frequency_cm-1": 1585, "symmetry": "Bu (⊥ b)", "relative_intensity": 4, "raman_active": false, "kinetic_energy": "C 84%", "motion": "stretches C–C"}, {"frequency_cm-1": 1586, "symmetry": "Ag", "relative_intensity": null, "raman_active": true, "kinetic_energy": "C 84%", "motion": "stretches C–C"}, {"frequency_cm-1": 1604, "symmetry": "Ag", "relative_intensity": null, "raman_active": true, "kinetic_energy": "C 80%", "motion": "stretches C–C antisymmetrically"}, {"frequency_cm-1": 1604, "symmetry": "Bu (⊥ b)", "relative_intensity": 3, "raman_active": false, "kinetic_energy": "C 81%", "motion": "stretches C–C antisymmetrically"}, {"frequency_cm-1": 1608, "symmetry": "Ag", "relative_intensity": null, "raman_active": true, "kinetic_energy": "C 82%", "motion": "stretches C–C antisymmetrically"}, {"frequency_cm-1": 1608, "symmetry": "Bu (⊥ b)", "relative_intensity": 0, "raman_active": false, "kinetic_energy": "C 81%", "motion": "stretches C–C antisymmetrically"}, {"frequency_cm-1": 3118, "symmetry": "Bu (⊥ b)", "relative_intensity": 5, "raman_active": false, "kinetic_energy": "H 92%", "motion": "stretches C–H"}, {"frequency_cm-1": 3119, "symmetry": "Ag", "relative_intensity": null, "raman_active": true, "kinetic_energy": "H 92%", "motion": "stretches C–H"}, {"frequency_cm-1": 3160, "symmetry": "Ag", "relative_intensity": null, "raman_active": true, "kinetic_energy": "H 92%", "motion": "stretches C–H"}, {"frequency_cm-1": 3160, "symmetry": "Bu (⊥ b)", "relative_intensity": 1, "raman_active": false, "kinetic_energy": "H 92%", "motion": "stretches C–H"}, {"frequency_cm-1": 3167, "symmetry": "Bu (⊥ b)", "relative_intensity": 0, "raman_active": false, "kinetic_energy": "H 92%", "motion": "stretches C–H"}, {"frequency_cm-1": 3167, "symmetry": "Ag", "relative_intensity": null, "raman_active": true, "kinetic_energy": "H 91%", "motion": "stretches C–H"}, {"frequency_cm-1": 3190, "symmetry": "Bu (⊥ b)", "relative_intensity": 0, "raman_active": false, "kinetic_energy": "H 92%", "motion": "stretches C–H"}, {"frequency_cm-1": 3190, "symmetry": "Ag", "relative_intensity": null, "raman_active": true, "kinetic_energy": "H 92%", "motion": "stretches C–H"}, {"frequency_cm-1": 3201, "symmetry": "Ag", "relative_intensity": null, "raman_active": true, "kinetic_energy": "H 92%", "motion": "stretches C–H"}, {"frequency_cm-1": 3201, "symmetry": "Bu (⊥ b)", "relative_intensity": 0, "raman_active": false, "kinetic_energy": "H 92%", "motion": "stretches C–H"}, {"frequency_cm-1": 3204, "symmetry": "Ag", "relative_intensity": null, "raman_active": true, "kinetic_energy": "H 91%", "motion": "stretches C–H"}, {"frequency_cm-1": 3204, "symmetry": "Bu (⊥ b)", "relative_intensity": 0, "raman_active": false, "kinetic_energy": "H 91%", "motion": "stretches C–H"}]}, "ground_state": {"method": "r²SCAN+rVV10", "program": "dft", "energy_above_hull_meV_per_atom": 251, "magnetic_order": "ferromagnetic", "kind_of_order_is_decided_in_this_method": false}, "notes_on_the_results": {"notes": ["The Born charges, as means over directions and each element's atoms, are 1.28 for K, 0.13 for C, −1.44 for O, −0.90 for N, 0.11 for H and 2.98 for S. A line's dipole needn't follow from the mean Born charges, since their principal values run from 0.95 to 1.70 for K, from −0.49 to 1.66 for C, from −2.56 to −0.68 for O, from −2.32 to −0.43 for N, from −0.22 to 0.29 for H and from 1.03 to 5.20 for S.", "The lowest vibration at Γ, at 14i cm⁻¹, is too near zero to tell whether the crystal would distort.", "The remaining notes are on the crystal's structure and ground state.", "The magnetic order is undecided, since a rougher run with opposed spins, which are slight within the atomic spheres, ended near or below parallel spins and wasn't followed up.", "In r²SCAN+rVV10, a gap as narrow as this crystal's is often half the real one, or less."]}, "run_times": {"this_property": ["r²SCAN+rVV10 finite-difference Γ-point phonons with their ground state (52 atoms, 32 k-points, spin-polarised): 45 min on 16 vCPUs (Intel Xeon).", "r²SCAN+rVV10 single point with Berry-phase polarisation, 103 runs (52 atoms, 45 k-points, spin-polarised): 20 s to 1.9 min each on 16 vCPUs, summing to 80 min.", "HSE06 single point (52 atoms, 12 k-points, spin-polarised): 2.8 min on 16 vCPUs (Intel Xeon).", "HSE06 DFPT permittivity and Born charges with their ground state (52 atoms, 12 k-points, further k-points of its own for the field's response, spin-polarised): 13 min on 32 vCPUs (Intel Xeon).", "Together these used 41 vCPU-hours."]}}